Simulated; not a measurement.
{"formula": "Bi4SnS7", "space_group": "P2_1/m", "property": "refractive index and optical absorption", "method": {"name": "r²SCAN with spin–orbit coupling, by independent particles, with the shift that would give HSE06's gap without the coupling, and without excitons, local fields or phonons", "program": "dft", "known_error": "In our tests it missed 15 measured gaps of compounds of Tl, Pb or Bi by 0.4 eV on average, mostly too low, and eight refractive indices were 4% too high."}, "notes": ["Each transition is smeared by 0.1 eV, which limits how well an onset is placed.", "Local fields would lower the index and the absorption most for light polarised perpendicular to its layers. In our tests on four layered semiconductors, that index less the one within the layers was 0.2 to 0.6 too high, so a large birefringence may be half the real one, and a small one many times too small or of the wrong sign.", "The remaining notes are on the crystal's structure and ground state.", "The ground state's two gaps alone don't show whether spin–orbit coupling has inverted the bands.", "Without spin–orbit coupling, the gap in r²SCAN+rVV10 of a compound of Pb, Bi or Po can be far wider than the real one, as it is in PbTe and Bi₂Te₃.", "With spin–orbit coupling a gap in r²SCAN+rVV10 is usually too narrow, unless the bands are inverted, so it needn't be nearer the real one than the gap without."], "caution": "Some of these results are doubtful; see the notes after them.", "values": {"refractive_index_at_long_wavelengths": 3.64, "electronic_permittivity": 13.3, "refractive_index_at_589_nm": 4.63, "refractive_index_at_589_nm_by_polarisation": {"perpendicular to the ab plane": 4.02, "along a": 4.74, "along b": 5.06}, "birefringence_at_long_wavelengths": 0.474, "birefringence_at_589_nm": 1.031, "abbe_number": null, "onset_of_direct_absorption_at_1_per_μm_eV": 1.09, "onset_above_band_gap_eV": 0.29, "onset_of_direct_absorption_at_10_per_μm_eV": 1.85, "direct_absorption_at_589_nm_per_μm": 20, "efficiency_of_an_ideal_solar_cell_0.5_μm_thick_by_direct_absorption_percent": 20.5}, "structure": {"cell": {"a": 11.091, "b": 4.001, "c": 14.211, "beta": 104.75}, "sites": [["Bi", "2e", 0.0599, 0.25, 0.1145], ["Bi", "2e", 0.3306, 0.25, 0.5128], ["Bi", "2e", 0.3381, 0.25, 0.9486], ["Bi", "2e", 0.921, 0.25, 0.3683], ["Sn", "2e", 0.6111, 0.25, 0.7754], ["S", "2e", 0.0547, 0.25, 0.8218], ["S", "2e", 0.2396, 0.25, 0.2657], ["S", "2e", 0.252, 0.25, 0.6781], ["S", "2e", 0.5255, 0.25, 0.3992], ["S", "2e", 0.5179, 0.25, 0.1122], ["S", "2e", 0.7676, 0.25, 0.9565], ["S", "2e", 0.8853, 0.25, 0.5415]], "relaxed_in": "r²SCAN+rVV10", "starting_structure": "a guess, made by putting other elements into another crystal's structure, and relaxing or resizing it with learned potentials"}, "ground_state": {"method": "r²SCAN+rVV10", "program": "dft", "energy_above_hull_meV_per_atom": 26, "magnetic_order": "none"}, "notes_on_the_results": {"notes": ["Every transition is moved up by 0.32 eV, which without the coupling would make the least direct gap 1.35 eV, as in HSE06. The coupling narrows r²SCAN's least direct gap by 0.38 eV, to 0.66 eV, which the shift makes 0.98 eV. It narrows r²SCAN's band gap by 0.38 eV, and the same change turns the 1.17 eV in HSE06 into 0.79 eV.", "The polarisations' onsets lie close together: their spread, from where one reaches 1 per μm to where all do, is 0.06 eV.", "Up to 8 eV, the mean ε₂, smoothed by 0.1 eV, has a peak of 18 at 3.2 eV.", "Light of 589 nm lies above the direct gap, so the index there is the real part of a complex one, which we haven't tested and which can change fast with the wavelength. The mean index rises by 0.0220 from 656 to 486 nm, for an Abbe number of 164.8, which doesn't count, since the crystal absorbs at or near those wavelengths.", "Sunlight (AM1.5G) offers 54.8 mA/cm² above the band gap of 0.79 eV, of which a film 500 nm thick on a mirror, with no reflection at its front, absorbs 44.0 by direct transitions. With only the radiative loss of a perfect absorber with that gap, a film's efficiency would be 20.5%.", "Without the coupling, by the same functional and shift, absorption would reach 1 per μm at 1.72 eV, which is 0.55 eV above its band gap of 1.17 eV; the spread between polarisations would be 0.18 eV; at 589 nm the absorption would be 5.1 per μm and the index 4.21; a film's efficiency would be 19.8%."]}, "run_times": {"this_property": ["r²SCAN single point (24 atoms, 18 k-points): 18 s on 4 vCPUs (Intel Xeon).", "r²SCAN single point (24 atoms, 72 k-points): 12 s on 16 vCPUs (AMD EPYC).", "r²SCAN single point with band energies, 4 runs (24 atoms, 42 k-points): from 11 s (bands at 10 k-points) to 19 s (bands at 83 k-points) on 16 vCPUs (AMD EPYC), summing to 58 s.", "HSE06 single point with band energies (24 atoms, 30 k-points, bands at 6 k-points): 34 s on 32 vCPUs (AMD EPYC).", "r²SCAN+SOC single point with band energies (24 atoms, 30 k-points, with a search for the band edges over many further k-points): 51 s on 16 vCPUs (Intel Xeon).", "r²SCAN+SOC ground state and band symmetries (24 atoms, 48 k-points): 5.2 min on 16 vCPUs (AMD EPYC).", "r²SCAN+SOC single point with independent-particle optics (24 atoms, 36 k-points, 288-point k-mesh for the optics, 454 bands): 8.9 min on 16 vCPUs (AMD EPYC).", "r²SCAN single point with independent-particle optics, 2 runs (24 atoms, 227 bands): 44 s (60 k-points, 30-point k-mesh for the optics, k·p interpolation between the k-points) and 79 s (36 k-points, 288-point k-mesh for the optics) on 16 vCPUs (AMD EPYC).", "Together these used 5.2 vCPU-hours."]}}